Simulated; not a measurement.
{"material": "amorphous SiO₂/largely crystalline HfO₂ with an oxide layer of 75% Sr and 25% Mg", "family": "dipole layers between amorphous silica and largely crystalline hafnia", "design": {"dopant": "Mg", "codopant": "Sr", "share": 75}, "added_cations_1e14_per_cm2": {"Mg": 1.81, "Sr": 5.44}, "method": "Learned potentials made this structure. NEP89 quenched the two films, and PET-MAD relaxed them, and then, with every mass set to 25 u, melted the middle of the stack at 5000 K, held it at 3200 K for 4.5 ps, cooled it to 1400 K in 9 ps and then to 100 K, and relaxed it. r²SCAN at 500 eV (PAW, Γ point, dipole correction) then relaxed it for up to 12 steps, towards 0.12 eV/Å. Atoms tagged 0 stayed where the potentials put them, and those tagged 2 moved as one body. The undoped stacks' and crystalline oxides' values were calculated beforehand in the DFT code, with the same PAW files. A threshold shift is the vacuum step of a blank, which is the same stack with a layer of HfO₂, less this stack's.", "check_against_measurements": "This method missed its check: for six elements, differences between mean shifts were 0.32 V off, where 0.25 was allowed and predicting no change gives 0.44. That supports a large change's direction, and not its size. The other quantities are unchecked. Measured with Sr alone, in other stacks: the most negative of five caps of unknown dose (Kirsch et al., Applied Physics Letters, 2008), whose shifts were 0.25 to 0.6 V in size (Sivasubramani et al., VLSI Symposium 2007).", "limits": "There is no silicon channel, gate metal or fixed charge, and the layer was put at the interface by hand. The potentials have no explicit long-range electrostatics. PET-MAD's energies favour large dipoles more than r²SCAN's do, so it probably exaggerates differences between layers. The slab's free faces can set its gap. The melt's height is fixed by an assumed volume for each oxide, which the added thickness mostly repeats.", "note": "This is one small glass. Its step scatters from glass to glass by 0.6 to 1.2 V, depending on the layer, so only the mean of many is a prediction. A state's shares are as the DFT code divides it among the atoms, and another division would give other shares.", "zero_of_the_shifts": "The blank only adds HfO₂ to HfO₂, which should shift nothing, yet its vacuum step lies 0.26 ± 0.05 V from that of the stack with no layer, for an unknown cause. So the zero of these shifts is unsure by about that much, and those from the blank were mostly more negative than the measured ones.", "threshold_shift_of_all_cells_V": {"mean": -1.016, "standard_error": 0.078, "cells": 127, "mean_from_the_stack_with_no_layer": -0.744}, "r2SCAN": {"vacuum_step_hafnia_less_silica_eV": 2.001, "slab_gap_eV": 2.114, "highest_filled_state_shares": {"O": 0.96, "Si": 0.0, "Hf": 0.04, "Mg": 0.0, "Sr": 0.0}, "lowest_empty_state_shares": {"O": 0.71, "Si": 0.26, "Hf": 0.0, "Mg": 0.01, "Sr": 0.02}, "threshold_shift_V": -3.055, "largest_force_left_eV_per_angstrom": 0.115, "dopants": {"Mg": {"effective_coordination_number": 3.16, "oxygen_bond_angstrom": 1.934, "share_of_its_oxygens_on_Si": 0.0, "share_of_its_oxygens_on_Hf": 1.0}, "Sr": {"effective_coordination_number": 5.4, "oxygen_bond_angstrom": 2.537, "share_of_its_oxygens_on_Si": 0.27, "share_of_its_oxygens_on_Hf": 0.77}}, "Si_O_Si_bridges": 46, "oxygens_on_one_Si": 4, "O_O_bonds": 0}, "structure_from_the_learned_potentials": {"cell_angstrom": [10.5, 10.5, 29.0], "elements": "O Si O O O Si Si Si Si O O Si O O Si O O Si O O O Si O O O O O Si Si Si O O O O O Si O Si O Si O O O Si Si O O O Si Si O O Si O Si O O O O O O Si O O Si O O O O O O Si Hf O O Hf O Hf O Hf O O Hf O Hf O O O O O Hf Hf Hf O O Hf O O O Hf O Hf O Hf O O O O Hf Hf Hf Hf O Hf O O O Hf O O O O O Hf O Hf O O O O Hf O O O O Hf O O O O O Hf O O O Mg Sr O O Sr O Sr Sr Mg O Sr O O Sr O", "tags": "0001011010000111101011011110001101000101110000011001111010000110010101112222112111222211111122212211222211112211122221122121221111122111212222111111111111111111", "positions_angstrom": [[9.705, 2.914, 5.371], [5.353, 4.503, 6.782], [2.316, 9.972, 5.896], [5.901, 3.99, 10.805], [0.91, 6.389, 7.712], [9.386, 7.734, 12.256], [5.466, 0.69, 13.039], [0.956, 6.766, 6.112], [1.875, 7.234, 11.714], [6.154, 0.969, 7.977], [7.594, 1.298, 5.809], [10.492, 2.656, 8.521], [0.578, 3.699, 7.426], [7.347, 8.894, 10.007], [4.808, 2.817, 11.134], [1.619, 7.308, 10.122], [2.417, 10.282, 10.295], [9.18, 1.547, 6.148], [5.091, 9.889, 10.06], [6.654, 5.392, 6.402], [9.444, 9.39, 12.522], [2.657, 10.038, 11.889], [1.204, 1.643, 8.899], [1.274, 0.084, 12.578], [8.95, 7.138, 10.789], [5.419, 2.249, 12.531], [8.612, 4.007, 12.256], [7.882, 5.614, 7.408], [3.874, 9.891, 6.432], [2.011, 6.292, 8.897], [0.476, 7.344, 12.54], [6.551, 6.298, 10.072], [5.508, 2.968, 6.265], [8.234, 1.574, 16.348], [10.183, 0.298, 5.798], [0.75, 9.684, 6.361], [4.953, 0.424, 5.73], [7.741, 7.387, 9.674], [9.308, 1.839, 7.746], [2.15, 4.425, 11.246], [10.357, 10.351, 10.309], [3.358, 3.413, 11.501], [0.666, 5.363, 5.289], [6.073, 1.426, 6.412], [3.725, 6.947, 6.595], [9.153, 5.271, 6.563], [5.13, 4.514, 8.403], [2.066, 4.842, 9.669], [9.778, 3.219, 11.548], [10.303, 4.247, 6.104], [4.221, 5.457, 6.137], [9.875, 3.217, 9.914], [1.125, 0.076, 9.309], [0.793, 1.945, 16.294], [6.312, 4.796, 9.468], [3.804, 10.355, 7.996], [9.703, 1.648, 12.141], [2.442, 7.147, 5.659], [4.506, 8.368, 6.357], [0.769, 9.697, 7.994], [0.193, 8.203, 5.895], [6.161, 9.249, 11.102], [6.575, 0.024, 12.06], [7.91, 7.113, 8.058], [4.909, 0.551, 8.946], [2.508, 5.786, 12.1], [7.689, 4.542, 8.629], [4.591, 1.873, 9.856], [3.37, 6.848, 8.191], [0.806, 3.826, 11.95], [2.805, 8.445, 12.203], [10.28, 0.156, 11.892], [0.871, 6.55, 23.272], [0.863, 2.548, 21.704], [0.871, 5.073, 21.888], [4.369, 1.296, 23.285], [5.643, 0.897, 17.869], [4.397, 5.045, 16.14], [2.621, 5.4, 23.704], [1.047, 5.22, 19.439], [3.818, 8.696, 17.75], [3.102, 3.586, 15.5], [6.119, 3.959, 22.178], [6.121, 0.148, 23.711], [0.868, 1.293, 23.284], [7.867, 10.327, 21.89], [1.577, 8.799, 15.509], [5.949, 6.523, 19.896], [9.656, 4.738, 20.116], [9.396, 4.106, 15.55], [6.834, 0.102, 16.587], [3.926, 10.449, 18.76], [7.87, 6.549, 23.275], [4.366, 7.797, 21.697], [0.869, 10.328, 21.883], [9.486, 8.502, 18.248], [2.618, 2.59, 23.659], [7.864, 2.55, 21.699], [0.971, 3.995, 17.851], [2.114, 7.643, 17.452], [6.122, 7.839, 23.652], [7.868, 1.298, 23.283], [4.37, 10.324, 21.896], [2.619, 3.958, 22.183], [8.158, 4.184, 17.991], [3.925, 0.142, 12.717], [0.826, 9.589, 17.991], [7.806, 9.681, 18.099], [6.119, 9.211, 22.18], [9.618, 9.214, 22.169], [2.564, 2.558, 17.231], [0.823, 0.347, 19.709], [5.864, 0.571, 14.581], [4.37, 6.544, 23.28], [2.613, 7.842, 23.65], [9.612, 2.594, 23.661], [7.865, 7.799, 21.69], [9.611, 2.878, 17.246], [5.602, 9.473, 19.73], [9.62, 5.404, 23.702], [4.368, 5.073, 21.889], [6.121, 8.696, 16.41], [9.62, 7.845, 23.64], [4.455, 5.163, 19.434], [4.366, 2.546, 21.699], [2.618, 9.21, 22.175], [6.162, 4.004, 20.027], [2.548, 9.667, 20.067], [2.813, 6.383, 18.872], [5.987, 4.938, 14.87], [7.731, 5.273, 19.611], [9.62, 0.15, 23.7], [6.12, 5.398, 23.703], [9.744, 9.526, 20.063], [4.118, 3.887, 17.827], [6.095, 7.999, 18.443], [2.615, 0.148, 23.703], [9.923, 1.627, 18.891], [7.869, 5.077, 21.887], [0.872, 7.799, 21.686], [6.116, 2.59, 23.654], [9.617, 3.961, 22.184], [2.459, 1.482, 19.006], [2.675, 4.246, 20.129], [5.371, 6.155, 17.534], [10.361, 8.29, 14.731], [7.936, 6.069, 16.196], [3.187, 0.631, 16.732], [0.386, 6.894, 18.345], [4.042, 9.11, 15.208], [2.88, 6.422, 15.968], [6.651, 5.927, 12.678], [7.543, 1.129, 19.681], [1.318, 0.057, 16.359], [8.677, 7.146, 13.546], [7.626, 2.939, 14.385], [5.77, 8.046, 12.041], [9.352, 8.169, 16.285], [1.082, 4.507, 14.788], [8.008, 7.044, 18.519]]}, "structure_after_r2SCAN": {"cell_angstrom": [10.5, 10.5, 29.0], "elements": "O Si O O O Si Si Si Si O O Si O O Si O O Si O O O Si O O O O O Si Si Si O O O O O Si O Si O Si O O O Si Si O O O Si Si O O Si O Si O O O O O O Si O O Si O O O O O O Si Hf O O Hf O Hf O Hf O O Hf O Hf O O O O O Hf Hf Hf O O Hf O O O Hf O Hf O Hf O O O O Hf Hf Hf Hf O Hf O O O Hf O O O O O Hf O Hf O O O O Hf O O O O Hf O O O O O Hf O O O Mg Sr O O Sr O Sr Sr Mg O Sr O O Sr O", "tags": "0001011010000111101011011110001101000101110000011001111010000110010101112222112111222211111122212211222211112211122221122121221111122111212222111111111111111111", "positions_angstrom": [[9.705, 2.914, 5.371], [5.353, 4.503, 6.782], [2.316, 9.972, 5.896], [5.826, 4.016, 10.782], [0.91, 6.389, 7.712], [9.34, 7.748, 12.15], [5.385, 0.694, 12.941], [0.956, 6.766, 6.112], [1.843, 7.247, 11.698], [6.154, 0.969, 7.977], [7.594, 1.298, 5.809], [10.492, 2.656, 8.521], [0.578, 3.699, 7.426], [7.325, 8.905, 9.982], [4.738, 2.837, 11.098], [1.625, 7.327, 10.095], [2.372, 10.244, 10.254], [9.18, 1.547, 6.148], [5.066, 9.864, 10.009], [6.654, 5.392, 6.402], [9.342, 9.401, 12.41], [2.574, 10.04, 11.856], [1.204, 1.643, 8.899], [1.187, 0.093, 12.508], [8.98, 7.147, 10.671], [5.366, 2.256, 12.463], [8.481, 4.036, 12.094], [7.882, 5.614, 7.408], [3.874, 9.891, 6.432], [2.011, 6.292, 8.897], [0.423, 7.388, 12.459], [6.53, 6.315, 10.031], [5.508, 2.968, 6.265], [8.154, 1.428, 16.089], [10.183, 0.298, 5.798], [0.75, 9.684, 6.361], [4.953, 0.424, 5.73], [7.723, 7.403, 9.653], [9.308, 1.839, 7.746], [2.08, 4.43, 11.239], [10.287, 10.393, 10.251], [3.279, 3.4, 11.443], [0.666, 5.363, 5.289], [6.073, 1.426, 6.412], [3.725, 6.947, 6.595], [9.153, 5.271, 6.563], [5.13, 4.514, 8.403], [2.03, 4.844, 9.649], [9.697, 3.243, 11.503], [10.303, 4.247, 6.104], [4.221, 5.457, 6.137], [9.85, 3.235, 9.868], [1.088, 0.08, 9.308], [0.648, 1.894, 15.997], [6.31, 4.802, 9.472], [3.804, 10.355, 7.996], [9.624, 1.674, 12.084], [2.442, 7.147, 5.659], [4.506, 8.368, 6.357], [0.769, 9.697, 7.994], [0.193, 8.203, 5.895], [6.13, 9.25, 11.069], [6.519, 0.056, 11.971], [7.91, 7.113, 8.058], [4.909, 0.551, 8.946], [2.457, 5.793, 12.072], [7.689, 4.542, 8.629], [4.564, 1.879, 9.816], [3.37, 6.848, 8.191], [0.717, 3.855, 11.907], [2.766, 8.458, 12.194], [10.19, 0.18, 11.841], [0.658, 6.413, 22.925], [0.649, 2.411, 21.357], [0.657, 4.936, 21.541], [4.156, 1.159, 22.937], [5.514, 0.757, 17.562], [4.226, 4.978, 15.889], [2.407, 5.262, 23.357], [0.851, 5.151, 19.156], [3.729, 8.626, 17.482], [2.967, 3.506, 15.222], [5.905, 3.822, 21.831], [5.907, 0.011, 23.363], [0.654, 1.156, 22.936], [7.653, 10.19, 21.542], [1.469, 8.741, 15.262], [5.772, 6.44, 19.597], [9.464, 4.61, 19.759], [9.206, 4.046, 15.291], [6.764, -0.048, 16.348], [3.788, 10.369, 18.525], [7.656, 6.412, 22.927], [4.152, 7.66, 21.349], [0.656, 10.191, 21.535], [9.325, 8.395, 17.999], [2.404, 2.453, 23.311], [7.651, 2.412, 21.351], [0.804, 3.954, 17.508], [1.976, 7.615, 17.258], [5.908, 7.702, 23.305], [7.655, 1.161, 22.935], [4.156, 10.187, 21.548], [2.406, 3.821, 21.835], [7.942, 4.057, 17.678], [3.851, 0.186, 12.591], [0.651, 9.493, 17.69], [7.594, 9.513, 17.907], [5.905, 9.074, 21.833], [9.405, 9.077, 21.821], [2.418, 2.476, 16.968], [0.66, 0.269, 19.432], [5.765, 0.534, 14.459], [4.156, 6.407, 22.932], [2.399, 7.705, 23.302], [9.398, 2.457, 23.313], [7.651, 7.662, 21.342], [9.468, 2.794, 17.001], [5.432, 9.38, 19.473], [9.407, 5.267, 23.355], [4.155, 4.936, 21.542], [6.025, 8.566, 16.087], [9.406, 7.708, 23.292], [4.258, 5.077, 19.178], [4.152, 2.408, 21.352], [2.404, 9.073, 21.827], [5.946, 3.901, 19.684], [2.34, 9.518, 19.703], [2.636, 6.326, 18.63], [5.838, 4.876, 14.629], [7.528, 5.153, 19.302], [9.407, 0.013, 23.353], [5.906, 5.261, 23.355], [9.554, 9.465, 19.739], [3.949, 3.819, 17.548], [5.938, 7.909, 18.18], [2.401, 0.01, 23.356], [9.764, 1.546, 18.596], [7.655, 4.94, 21.54], [0.658, 7.662, 21.338], [5.902, 2.453, 23.306], [9.404, 3.824, 21.836], [2.303, 1.395, 18.733], [2.461, 4.13, 19.777], [5.214, 6.093, 17.237], [10.262, 8.219, 14.597], [7.758, 6.015, 15.971], [3.04, 0.563, 16.461], [0.21, 6.804, 18.017], [3.92, 9.062, 15.032], [2.692, 6.346, 15.749], [6.591, 5.917, 12.632], [7.366, 1.014, 19.386], [1.166, 0.004, 16.096], [8.612, 7.115, 13.393], [7.454, 2.874, 14.264], [5.715, 8.05, 11.986], [9.108, 8.18, 16.025], [0.925, 4.527, 14.791], [7.859, 6.915, 18.234]]}, "run_times": ["melt and quench of 2 cells with the learned potential PET-MAD, 64 runs (160 atoms): 2,063 to 6,401 s each on 4 vCPUs (AMD EPYC, Intel Xeon).", "r²SCAN relaxation, 127 runs (160 atoms): 87 to 799 s each on 16 vCPUs (AMD EPYC, Intel Xeon).", "HSE06 single point, 4 runs (160 atoms): 402 to 529 s each on 16 vCPUs (AMD EPYC)."]}